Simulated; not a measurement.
{"formula": "La2O2(SO4)", "space_group": "C2/c", "property": "Seebeck coefficient against doping and temperature", "of": {"carriers": "electrons"}, "method": {"name": "Boltzmann equation at a constant relaxation time, on r²SCAN's bands with spin–orbit coupling", "program": "The DFT code and BoltzTraP2 26.3.1", "known_error": "In our only tests with gaps over 1 eV in r²SCAN, on three oxides and TiCoSb, whose gaps reach 2.2 eV, it fell short of all 14 measured coefficients, typically by a third. Our checks add no k-points between the lines that a note describes, so a value can occasionally be off by several times what they show, above all where many bands cross near an edge, as in a supercell."}, "notes": ["Each mass is that of one parabolic band with as many electrons and the same conductivity or Seebeck coefficient.", "The values without an axis are for grains of all orientations side by side. In so low a symmetry the axes are the conductivity's principal ones, which are found anew at each doping and temperature.", "While one sign of carrier conducts, the coefficient depends on how the relaxation time changes with energy, and not on its length. The second set of values has scattering in proportion to the density of states, which in doped crystals missed measurements by more, nearly always falling short, and sometimes had the wrong sign.", "Doping only moves the Fermi level in the static crystal's bands, which is crude at 10²¹ per cm³. Phonon drag and polarons are left out, and whether the crystal can be so doped or so heated isn't calculated.", "The remaining notes are on the crystal's structure and ground state.", "The gap in r²SCAN is typically 20 to 30% too narrow, by our tests."], "caution": "Some of these results are doubtful; see the notes after them.", "values": {"net_doping_per_cm3": [1e+18, 1e+19, 1e+20, 1e+21], "seebeck_coefficient_microvolt_per_K": {"300 K": [-572, -375, -193, -93], "600 K": [-720, -522, -328, -162], "900 K": [-799, -601, -404, -215]}, "seebeck_coefficient_with_scattering_by_density_of_states_microvolt_per_K": {"300 K": [-508, -312, -128, 19], "600 K": [-630, -432, -236, -58], "900 K": [-714, -516, -318, -126]}, "seebeck_coefficient_by_axis_microvolt_per_K": {"best conducting": {"300 K": [-583, -387, -208, -125], "600 K": [-745, -547, -354, -184], "900 K": [-816, -617, -420, -228]}, "second": {"300 K": [-567, -370, -186, -72], "600 K": [-702, -504, -310, -140], "900 K": [-781, -583, -385, -196]}, "third": {"300 K": [-564, -367, -182, -61], "600 K": [-700, -502, -308, -143], "900 K": [-789, -591, -394, -207]}}, "conductivity_over_relaxation_time_1e18_per_ohm_m_s": {"300 K": [0.014, 0.14, 1.3, 7.4], "600 K": [0.0065, 0.065, 0.62, 4.6], "900 K": [0.0031, 0.031, 0.31, 2.6]}, "conductivity_over_relaxation_time_by_axis_1e18_per_ohm_m_s": {"best conducting": {"300 K": [0.015, 0.15, 1.4, 10], "600 K": [0.0084, 0.083, 0.81, 6.6], "900 K": [0.0044, 0.044, 0.44, 3.9]}, "second": {"300 K": [0.014, 0.14, 1.3, 6.7], "600 K": [0.0059, 0.059, 0.56, 3.9], "900 K": [0.0026, 0.026, 0.25, 2.1]}, "third": {"300 K": [0.012, 0.12, 1.1, 5.5], "600 K": [0.0052, 0.051, 0.49, 3.3], "900 K": [0.0023, 0.023, 0.23, 1.9]}}, "fermi_level_above_the_conduction_band_bottom_eV": {"300 K": [-0.11, -0.05, 0.02, 0.12], "600 K": [-0.31, -0.19, -0.07, 0.07], "900 K": [-0.56, -0.38, -0.2, -0.01]}, "conductivity_mass_in_electron_masses": {"300 K": [2.1, 2.1, 2.2, 3.8], "600 K": [4.3, 4.4, 4.6, 6.2], "900 K": [9.0, 9.1, 9.2, 11]}, "seebeck_mass_in_electron_masses": {"300 K": [1.8, 1.8, 1.9, 3.3], "600 K": [2.9, 2.9, 3.0, 3.4], "900 K": [3.6, 3.6, 3.6, 3.6]}, "highest_power_factor_over_relaxation_time_1e10_W_per_m_K2_s": {"300 K": 6.5, "600 K": 12, "900 K": 12}, "doping_at_that_power_factor_per_cm3": {"300 K": 1e+21, "600 K": 9e+20, "900 K": 1e+21}, "seebeck_coefficient_at_that_power_factor_microvolt_per_K": {"300 K": -93, "600 K": -166, "900 K": -215}, "with_a_coefficient_of_at_least_100_microvolt_per_K": {"highest_power_factor_over_relaxation_time_1e10_W_per_m_K2_s": {"300 K": 6.0}, "doping_at_that_power_factor_per_cm3": {"300 K": 7e+20}, "seebeck_coefficient_at_that_power_factor_microvolt_per_K": {"300 K": -100}}, "gap_of_these_bands_eV": 5.3}, "structure": {"cell": {"a": 14.409, "b": 4.288, "c": 8.389, "beta": 107.05}, "sites": [["La", "8f", 0.1673, 0.0057, 0.0836], ["S", "4e", 0, 0.442, 0.25], ["O", "8f", 0.001, 0.2387, 0.3941], ["O", "8f", 0.0888, 0.3657, 0.7931], ["O", "8f", 0.2473, 0.4869, 0.6236]], "relaxed_in": "r²SCAN", "starting_structure": "a calculated one from the Materials Project"}, "ground_state": {"method": "r²SCAN", "program": "dft", "energy_above_hull_meV_per_atom": 0, "magnetic_order": "none"}, "notes_on_the_results": {"notes": ["The bands have a gap of 5.30 eV, against a gap of 5.29 eV without spin–orbit coupling. r²SCAN puts empty f bands too low and filled ones too high, so these results would be unreliable if the narrow f bands of La lay near a band edge, which this calculation doesn't tell.", "Within 0.3 eV of their bottom, the conduction bands have minima at Γ (one valley), at Γ (one valley, 0.16 eV higher) and at Γ (one valley, 0.20 eV higher).", "The sums count the calculated bands' states within 1.2 eV of the band edges, with BoltzTraP2's limit on the Fermi function's argument (fd._FD_XMAX) set to 60. For the second set, our script finds the mean squared velocity at each energy in bins of 0.005 meV, on up to eight randomly shifted k-meshes. Some of the higher conduction bands in that range were left out, which can make the values at 900 K slightly off.", "BoltzTraP2 interpolated the bands from 2,305 k-points that symmetry leaves distinct, and misses further points near the edges by about 1 meV. The crystal's lattice planes lie up to 8.0 Å apart, so each k-point near a band edge was put on a line of 16 across the zone, at right angles to those planes. As a check, the sums were repeated with lines of half as many, and with a Fourier series that is smoother from one line to the next, each time with other random shifts. That changes the given tables of Seebeck coefficients and conductivities by 2% or less, with a coefficient's size taken as at least 86 μV/K and at most 500.", "The highest power factor is sought among the dopings of 10¹⁷ to 10²¹ per cm³ that give the coefficient the carriers' own sign, and leave the Fermi level within 0.5 eV of the gap. At 300 and 900 K it is still rising at one of those limits. At 300 K its coefficient is under 100 μV/K in size, so the carriers' own conduction of heat would leave a poor thermoelectric."]}, "run_times": {"this_property": ["r²SCAN+SOC single point with band energies, 11 runs (18 atoms, 36 k-points): from 20 s (bands at 58 k-points) to 4.3 min (bands at 235 k-points) on 16 vCPUs, summing to 23 min.", "BoltzTraP2, band interpolation and Boltzmann transport, 3 runs (18 atoms, 31 bands): from 52 s to 81 s (both of those: 2,305 irreducible k-points) on 4 vCPUs, summing to 3.1 min.", "BoltzTraP2, band interpolation and search for valleys (18 atoms, 31 bands, 196 irreducible k-points): 2 s on 4 vCPUs (AMD EPYC).", "Together these used 6.4 vCPU-hours."]}}